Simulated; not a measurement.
{"capacitor": "A film of polar (Pca2₁) Hf₀.₅Zr₀.₅O₂ (001), 8 cation planes thick, at the polar bulk's lattice, between Ta-ended TaN(111) electrodes, with 1 O added for each outermost cation at the top face", "model": "It's a periodic stack at 0 K, which starts as one domain with abrupt, coherent interfaces, though the search may move their outermost anions. One slab of the electrode joins the film's top to the next image's bottom, which shorts the capacitor. The cell's area is 79.2 Å², each plane has 6 of the film's cations, and the electrodes are strained onto it. The alloy is one ordered arrangement, with the same composition in every layer, so its gap can differ from a random alloy's. Unless a change is named, the film starts stoichiometric, with each face ending in half of a plane of O, one for each outermost cation. Polarisation is counted from the cubic fluorite's, with every O kept between its two planes of cations.", "method": "Plane-wave PAW DFT in VASP 6.6.1 at 520 eV, with 2 irreducible k-points, Gaussian smearing of 0.15 eV and no spin. For each face the learned potential PET-MAD proposed structures, from a basin-hopping search of the registry and the outermost atoms' places, at one orientation of the electrode. Where it found several low ones, they were ranked by three DFT steps each, in a film of 6 cation planes whose middle was held as in the bulk. The whole stack's atoms and its third cell vector were then relaxed in r²SCAN+rVV10, with PET-MAD proposing the steps. Every other method is a single point on that structure. A barrier is the distance from the Fermi level to the film's band edge, extrapolated to its outermost cations along the straight line of the electrostatic potential at its middle's atoms, whose slope is the field. In a polar (001) fluorite that line is fitted with a tail from each face, which falls to 31% a plane, so its field is the one that the middle would have without the faces' distortions. r²SCAN+rVV10's edges are those of a crystal that repeats the film's middle, on a Γ-centred mesh and without spin–orbit coupling. Each other method's edges are those, moved by its difference from r²SCAN+rVV10 in the bulk. r²SCAN+rVV10, PBEsol, LDA and RPBE, whose gaps are too small, are each self-consistent in the whole stack, as is TASK, whose gap is wider. The values with HSE06's edges keep r²SCAN+rVV10's potential and Fermi level in the stack. The polarisation is the Berry phase of the crystal that repeats the middle, and the displacement field adds the electrons' response to the film's field, by PBEsol's optical permittivity. A layer's offset is null where it lacks a fifth or more of the bulk's anions. A contact is a pair within 1.2 times the sum of its covalent radii, and isn't a bond where anions lie between two metals.", "known_errors": "These ideal interfaces miss our marks against measured ones, which are rough, oxidised and full of defects. Our 52 barriers with HSE06's edges are a mean of 0.6 eV (28%) off, counting three that we couldn't calculate as wholly wrong, and their changes between electrodes 0.47 eV (94%), with 71% of signs right. In GaN the Fermi level always came out too near the valence band, by up to 1.2 eV. In our own tests, HSE06 in the whole stack differed from its edges alone by a mean of 0.15 eV, and by up to 0.7 (25%). An electrode twice as thick moved two stacks' barriers by up to 0.07 eV (3%), and Quantum ESPRESSO matched VASP's PBEsol barriers to a mean of 0.01 eV (under 1%). The barriers' changes on switching also miss our mark. Eight are a mean of 0.7 eV (130%) from measured ones, which is worse than guessing no change. SrRuO₃'s screening length on BaTiO₃ is 2.1 and 3.4 times two measured ones. An electrode twice as thick moved two stacks' changes by 0.05 eV (14 and 10%). The four built-in voltages that we checked against measurements were a mean of 1.3 V (about 190%) off, and two had the wrong sign. These energies have no measured values to be checked against. Faces of nearly the same energy can have very different barriers, and the search can miss a lower one. Between HfO₂, Hf₀.₅Zr₀.₅O₂ and ZrO₂ on one electrode, beyond the usual shift between those films, 30% of the barriers differed by over 0.25 eV (14% of their mean), and the worst by 2.5 eV, which can reverse the change on switching. So such a difference may come from the face that was found, and not from the film or electrode.", "numerical_checks": {"polarised_upwards": "The relaxation took 10 DFT points, and left a largest force of 0.017 eV/Å. With the faces' tails fitted, r²SCAN+rVV10's voltage across the film, as the top's barrier less the bottom's, is -0.32 V, where a plain line gives -0.45. A single point with spin ended with moments of up to 0.16 µB, on Zr, and an energy 0.042 eV a cell lower. A finer k-mesh moves PBEsol's barriers by up to 0.006 eV (0.1% of its gap), and the voltage across the film from -0.197 to -0.203 V (by 3%). Spin moves r²SCAN+rVV10's barriers by up to 0.041 eV (0.9% of its gap), and the voltage across the film from -0.325 to -0.288 V (by 11%).", "polarised_downwards": "The relaxation took 15 DFT points, and left a largest force of 0.036 eV/Å. With the faces' tails fitted, r²SCAN+rVV10's voltage across the film, as the top's barrier less the bottom's, is -0.92 V, where a plain line gives -0.70. A single point with spin ended with no moment over 0.05 µB. A finer k-mesh moves PBEsol's barriers by up to 0.005 eV (0.1% of its gap), and the voltage across the film from -0.837 to -0.831 V (by 1%)."}, "doubts": ["Some of these results are doubtful; see the notes after them."], "the_film's_bulk": {"lattice": "stress-free", "atoms_in_its_cell": 12, "that_cell's_r²SCAN+rVV10_edges_A": [5.245, 5.035, 5.057], "angles_deg": [90.0, 90.0, 90.0], "gaps_eV": {"r²SCAN+rVV10": 4.59, "PBEsol": 4.03, "LDA": 3.97, "RPBE": 4.14, "TASK": 5.33, "HSE06": 5.75}, "the_polar_phase's_r²SCAN+rVV10_polarisation_across_the_film_uC_per_cm2": 54.7, "its_PBEsol_optical_permittivity": 5.22}, "the_electrodes": {"crystal": "rock-salt TaN", "face": "Ta-ended TaN(111)", "r²SCAN+rVV10_bulk_a_b_c_A": [4.387, 4.387, 4.387], "principal_strains_to_fit_the_film_percent": [-2.4, -2.6], "atomic_planes": 7, "atoms_in_its_first_plane": {"Ta": 10}}, "on_switching": {"about": "Each polarity has its own lowest interfaces, so these include any change in their bonding or registry, which a real electrode may not follow. The effective screening length is ε₀ times the barrier's change over the displacement field's, and is negative where that bonding outweighs the imperfect screening.", "the_bottom_electrode": {"electron_barrier_with_the_polarisation_pointing_away_less_towards_it_eV": {"r²SCAN+rVV10": -0.78, "PBEsol": -0.72, "LDA": -0.72, "RPBE": -0.73, "TASK": -0.84, "the_methods_agree_in_sign": "yes", "PBEsol_on_a_finer_k-mesh": -0.72, "r²SCAN+rVV10_with_spin": -0.82}, "r²SCAN+rVV10_effective_screening_length_A": -0.06}, "the_top_electrode": {"electron_barrier_with_the_polarisation_pointing_away_less_towards_it_eV": {"r²SCAN+rVV10": 0.19, "PBEsol": 0.08, "LDA": 0.08, "RPBE": 0.11, "TASK": 0.31, "the_methods_agree_in_sign": "yes", "PBEsol_on_a_finer_k-mesh": 0.09, "r²SCAN+rVV10_with_spin": 0.19}, "r²SCAN+rVV10_effective_screening_length_A": 0.014}, "built-in_voltage_as_the_top's_electron_barrier_less_the_bottom's_interpolated_to_no_displacement_field_V": {"r²SCAN+rVV10": -0.58, "PBEsol": -0.47, "LDA": -0.45, "RPBE": -0.53, "TASK": -0.7, "the_methods_agree_in_sign": "yes"}, "mean_of_the_two_electron_barriers_upwards_less_downwards_eV": {"r²SCAN+rVV10": -0.48, "PBEsol": -0.4, "LDA": -0.4, "RPBE": -0.42, "TASK": -0.58, "the_methods_agree_in_sign": "yes"}, "energy_polarised_upwards_less_downwards_J_per_m2": {"r²SCAN+rVV10": 0.31, "PBEsol": 0.39, "LDA": 0.42, "RPBE": 0.19, "the_methods_agree_in_sign": "yes", "PBEsol_on_a_finer_k-mesh": 0.39, "r²SCAN+rVV10_with_spin": 0.3}, "r²SCAN+rVV10_voltage_on_the_top_electrode_that_would_make_both_equally_stable_to_first_order_V": -0.27}, "what_the_change_does": {"about": "These are against the same capacitor with no change. The changed face was searched afresh, so they include any change in its reconstruction or registry, which can outweigh a small change's own effect. The O comes from O₂ at 0 K, with no zero-point energy or correction of the molecule's binding.", "without_the_change": "It stays polar, with 112% of the bulk's polarisation across its middle.", "polarised_upwards": {"outcome": "It stays polar, with 92% of the bulk's polarisation across its middle.", "shift_of_the_top's_electron_barrier_eV": {"r²SCAN+rVV10": -1.15, "PBEsol": -0.96, "LDA": -0.95, "RPBE": -1.04, "TASK": -1.37, "the_methods_agree_in_sign": "yes"}, "energy_of_the_change_eV_for_each_atom_added": {"r²SCAN+rVV10": -4.86, "PBEsol": -4.47, "LDA": -5.01, "RPBE": -3.85, "the_methods_agree_in_sign": "yes", "PBEsol_on_a_finer_k-mesh": -4.46, "r²SCAN+rVV10_with_spin": -4.86}}, "polarised_downwards": {"outcome": "It stays polar, with 114% of the bulk's polarisation across its middle.", "shift_of_the_top's_electron_barrier_eV": {"r²SCAN+rVV10": -0.13, "PBEsol": -0.12, "LDA": -0.1, "RPBE": -0.14, "TASK": -0.13, "the_methods_agree_in_sign": "yes"}, "energy_of_the_change_eV_for_each_atom_added": {"r²SCAN+rVV10": -5.11, "PBEsol": -4.79, "LDA": -5.35, "RPBE": -4.01, "the_methods_agree_in_sign": "yes", "PBEsol_on_a_finer_k-mesh": -4.78, "r²SCAN+rVV10_with_spin": -5.11}}}, "polarised_upwards": {"outcome": "It stays polar, with 92% of the bulk's polarisation across its middle.", "between_the_outermost_cation_planes_A": 17.62, "barriers_at_the_bottom_and_top_eV": {"HSE06's edges on r²SCAN+rVV10's line-up": {"for_electrons": [1.44, 1.12], "for_holes": [4.34, 4.66]}, "r²SCAN+rVV10": {"for_electrons": [1.02, 0.7], "for_holes": [3.6, 3.93]}, "PBEsol": {"for_electrons": [0.82, 0.63], "for_holes": [3.23, 3.43]}, "LDA": {"for_electrons": [0.79, 0.61], "for_holes": [3.22, 3.4]}, "RPBE": {"for_electrons": [0.89, 0.63], "for_holes": [3.28, 3.54]}, "TASK": {"for_electrons": [1.3, 0.83], "for_holes": [4.06, 4.52]}, "PBEsol_on_a_finer_k-mesh": {"for_electrons": [0.82, 0.62], "for_holes": [3.23, 3.43]}, "r²SCAN+rVV10_with_spin": {"for_electrons": [0.98, 0.69], "for_holes": [3.64, 3.93]}}, "upward_field_in_the_film_MV_per_cm": {"r²SCAN+rVV10": -1.8, "PBEsol": -1.1, "LDA": -1.0, "RPBE": -1.5, "TASK": -2.7}, "r²SCAN+rVV10_in_the_middle": {"upward_polarisation_of_its_structure_at_no_field_uC_per_cm2": 50.6, "upward_displacement_field_uC_per_cm2": 49.7, "strain_across_the_film_percent": 0.0}, "r²SCAN+rVV10_cation_planes_from_the_bottom": {"height_A": [0.0, 2.49, 5.02, 7.55, 10.08, 12.61, 15.15, 17.62], "cations'_offset_above_their_layer's_anions_A": [null, 0.26, 0.27, 0.27, 0.27, 0.27, 0.27, 0.16], "that_offset_in_the_bulk_A": [0.29, 0.29, 0.29, 0.29, 0.29, 0.29, 0.29, 0.29], "states_at_the_Fermi_level_per_eV_and_cation": [0.32, 0.016, 0.0018, 0.0002, 0.00016, 0.0014, 0.021, 0.069], "cations'_mean_Bader_charge_e": [2.27, 2.66, 2.67, 2.67, 2.67, 2.67, 2.65, 2.55]}, "r²SCAN+rVV10_interfaces": {"bottom": {"outermost_cations_to_the_electrode's_first_plane_A": 2.8, "that_plane's_buckling_A": 0.14, "outermost_non-metals'_heights_beyond_those_cations_A": {"O": [1.46, 1.46, 1.47, 1.49, 1.52, 1.6]}, "contacts_from_the_film_to_the_electrode": [{"pair": "O–Ta", "per_nm2": 22.7, "shortest_and_mean_A": [2.11, 2.18]}, {"pair": "Hf–Ta", "per_nm2": 13.9, "shortest_and_mean_A": [2.93, 3.51]}, {"pair": "Zr–Ta", "per_nm2": 13.9, "shortest_and_mean_A": [2.94, 3.45]}], "Bader_charge_of_the_electrode's_nearer_half_e_per_nm2": 5.05, "outermost_non-metals'_mean_Bader_charges_e": {"O": -1.35}, "search": "PET-MAD relaxed 192 structures, and DFT tried 3. In J/m² over the chosen one they had 0.03, 0.00, 0.03 in r²SCAN+rVV10, roughly, and -0.04, 0.00, 0.06 on PET-MAD."}, "top": {"outermost_cations_to_the_electrode's_first_plane_A": 2.84, "that_plane's_buckling_A": 0.35, "outermost_non-metals'_heights_beyond_those_cations_A": {"O": [0.63, 0.67, 0.67, 0.69, 0.96, 1.02, 1.27, 1.28, 1.38, 1.58, 1.75, 1.79]}, "contacts_from_the_film_to_the_electrode": [{"pair": "O–Ta", "per_nm2": 29.0, "shortest_and_mean_A": [1.96, 2.19]}, {"pair": "Zr–Ta", "per_nm2": 15.1, "shortest_and_mean_A": [2.94, 3.55]}, {"pair": "Hf–Ta", "per_nm2": 11.4, "shortest_and_mean_A": [2.97, 3.37]}], "the_film_is_reconstructed_here": "Its atoms under the outermost cations lie up to 0.6 Å from the bulk's sites.", "Bader_charge_of_the_electrode's_nearer_half_e_per_nm2": 8.72, "outermost_non-metals'_mean_Bader_charges_e": {"O": -1.3}, "search": "PET-MAD relaxed 192 structures, and DFT tried 4. In J/m² over the chosen one they had 0.00, 0.11, 0.07, 0.06 in r²SCAN+rVV10, roughly, and 0.00, 0.06, 0.08, 0.10 on PET-MAD."}}, "r²SCAN+rVV10_structure": {"formula": "O102Hf24Zr24Ta40N30", "cell_A": [[5.245, 0.0, 0.0], [0.005, 15.105, 0.0], [1.132, -2.489, 31.382]], "only_these_atoms_are_printed": "those from 0.7 Å inside the outermost cations' planes to 3.7 Å outside", "atoms_x_y_z_A": "Ta 3.42 7.85 -2.87; Ta 3.32 10.87 -2.84; Ta 3.36 4.90 -2.83; Ta 0.73 9.36 -2.82; Ta 0.76 6.41 -2.81; Ta 3.43 1.89 -2.80; Ta 0.76 3.35 -2.78; Ta 0.75 0.35 -2.76; Ta 3.40 13.90 -2.73; Ta 0.71 12.41 -2.72; O 4.20 9.40 -1.60; O 4.30 6.33 -1.52; O 4.20 12.25 -1.49; O 4.24 3.53 -1.47; O 1.53 10.85 -1.46; O 1.50 4.89 -1.46; Zr 2.55 12.47 -0.06; Zr 2.51 2.30 -0.03; Zr 2.60 7.40 -0.03; Hf 5.15 14.94 -0.01; Hf 5.14 4.84 0.03; Hf 0.06 9.89 0.10; Hf 5.15 12.20 17.42; Zr 2.49 0.07 17.47; Hf 0.19 7.41 17.56; Zr 2.76 4.88 17.60; Hf 0.16 2.56 17.80; Zr 2.81 9.72 17.88; O 1.51 11.24 18.25; O 3.99 1.18 18.29; O 3.75 6.54 18.29; O 1.07 5.77 18.31; O 4.25 3.99 18.58; O 1.74 8.17 18.64; O 4.13 11.17 18.89; O 1.32 1.02 18.90; O 1.68 3.54 19.00; O 4.53 8.63 19.21; O 0.24 13.14 19.38; O 2.89 14.27 19.41; Ta 1.28 11.34 20.28; Ta 1.12 5.37 20.30; Ta 3.85 6.86 20.32; Ta 3.98 0.99 20.33; Ta 1.16 8.47 20.51; Ta 3.93 3.90 20.51; Ta 3.73 12.72 20.53; Ta 1.10 14.65 20.58; Ta 1.18 2.40 20.59; Ta 3.82 9.94 20.63"}}, "polarised_downwards": {"outcome": "It stays polar, with 114% of the bulk's polarisation across its middle.", "between_the_outermost_cation_planes_A": 17.61, "barriers_at_the_bottom_and_top_eV": {"HSE06's edges on r²SCAN+rVV10's line-up": {"for_electrons": [2.23, 1.31], "for_holes": [3.56, 4.48]}, "r²SCAN+rVV10": {"for_electrons": [1.8, 0.88], "for_holes": [2.83, 3.74]}, "PBEsol": {"for_electrons": [1.55, 0.71], "for_holes": [2.51, 3.35]}, "LDA": {"for_electrons": [1.51, 0.69], "for_holes": [2.5, 3.32]}, "RPBE": {"for_electrons": [1.62, 0.74], "for_holes": [2.56, 3.44]}, "TASK": {"for_electrons": [2.14, 1.14], "for_holes": [3.22, 4.22]}, "PBEsol_on_a_finer_k-mesh": {"for_electrons": [1.55, 0.71], "for_holes": [2.51, 3.35]}}, "upward_field_in_the_film_MV_per_cm": {"r²SCAN+rVV10": -5.2, "PBEsol": -4.8, "LDA": -4.6, "RPBE": -5.0, "TASK": -5.6}, "r²SCAN+rVV10_in_the_middle": {"upward_polarisation_of_its_structure_at_no_field_uC_per_cm2": -62.5, "upward_displacement_field_uC_per_cm2": -64.9, "strain_across_the_film_percent": -0.4}, "r²SCAN+rVV10_cation_planes_from_the_bottom": {"height_A": [0.0, 2.51, 5.01, 7.53, 10.05, 12.57, 15.1, 17.61], "cations'_offset_above_their_layer's_anions_A": [null, -0.33, -0.33, -0.33, -0.32, -0.32, -0.3, -0.33], "that_offset_in_the_bulk_A": [-0.29, -0.29, -0.29, -0.29, -0.29, -0.29, -0.29, -0.29], "states_at_the_Fermi_level_per_eV_and_cation": [0.16, 0.0079, 0.00075, 5.7e-05, 1.2e-05, 0.0001, 0.0012, 0.022], "cations'_mean_Bader_charge_e": [2.13, 2.66, 2.67, 2.67, 2.67, 2.67, 2.67, 2.63]}, "r²SCAN+rVV10_interfaces": {"bottom": {"outermost_cations_to_the_electrode's_first_plane_A": 2.54, "that_plane's_buckling_A": 0.53, "outermost_non-metals'_heights_beyond_those_cations_A": {"O": [0.25, 0.28, 0.48, 0.51, 0.95, 1.36]}, "contacts_from_the_film_to_the_electrode": [{"pair": "O–Ta", "per_nm2": 11.4, "shortest_and_mean_A": [2.03, 2.14]}, {"pair": "Zr–Ta", "per_nm2": 16.4, "shortest_and_mean_A": [2.87, 3.36]}, {"pair": "Hf–Ta", "per_nm2": 15.1, "shortest_and_mean_A": [2.87, 3.36]}], "Bader_charge_of_the_electrode's_nearer_half_e_per_nm2": 1.6, "outermost_non-metals'_mean_Bader_charges_e": {"O": -1.33}, "search": "PET-MAD relaxed 192 structures, and DFT tried 4. In J/m² over the chosen one they had 0.05, 0.47, 0.44, 0.00 in r²SCAN+rVV10, roughly, and -0.09, -0.09, -0.05, 0.00 on PET-MAD."}, "top": {"outermost_cations_to_the_electrode's_first_plane_A": 2.98, "that_plane's_buckling_A": 0.29, "outermost_non-metals'_heights_beyond_those_cations_A": {"O": [1.25, 1.26, 1.36, 1.36, 1.68, 1.69, 1.72, 1.72, 1.73, 1.74, 1.92, 1.96]}, "contacts_from_the_film_to_the_electrode": [{"pair": "O–Ta", "per_nm2": 40.4, "shortest_and_mean_A": [2.08, 2.16]}, {"pair": "Hf–Ta", "per_nm2": 11.4, "shortest_and_mean_A": [3.06, 3.56]}, {"pair": "Zr–Ta", "per_nm2": 11.4, "shortest_and_mean_A": [3.07, 3.58]}], "Bader_charge_of_the_electrode's_nearer_half_e_per_nm2": 12.18, "outermost_non-metals'_mean_Bader_charges_e": {"O": -1.31}, "search": "PET-MAD relaxed 192 structures, and DFT tried 4. In J/m² over the chosen one they had 0.00, 0.06, 0.12, 0.13 in r²SCAN+rVV10, roughly, and 0.00, 0.00, 0.05, 0.12 on PET-MAD."}}, "r²SCAN+rVV10_structure": {"formula": "O102Hf24Zr24Ta40N30", "cell_A": [[5.245, 0.0, 0.0], [0.005, 15.105, 0.0], [2.283, -1.984, 31.075]], "only_these_atoms_are_printed": "those from 0.7 Å inside the outermost cations' planes to 3.7 Å outside", "atoms_x_y_z_A": "N 5.11 12.12 -3.66; Ta 3.45 0.05 -2.82; Ta 0.82 1.58 -2.72; Ta 0.87 7.58 -2.67; Ta 3.36 6.00 -2.65; Ta 3.36 8.95 -2.54; Ta 0.80 10.55 -2.48; Ta 0.85 13.62 -2.47; Ta 3.35 11.88 -2.37; Ta 3.27 3.06 -2.35; Ta 0.64 4.50 -2.29; O 4.02 13.69 -1.36; O 0.78 9.01 -0.95; O 3.44 8.61 -0.51; O 1.21 13.77 -0.48; O 3.21 3.11 -0.28; O 0.61 4.38 -0.25; Zr 2.42 0.24 -0.15; Hf 5.01 7.39 -0.03; Hf 5.15 2.46 0.00; Zr 2.55 5.05 0.03; Zr 2.46 10.26 0.04; Hf 4.99 12.43 0.11; O 1.83 4.08 16.92; O 4.47 8.53 16.93; Hf 0.15 0.05 17.59; Zr 2.79 2.36 17.59; Zr 2.78 12.54 17.60; Hf 0.15 10.25 17.61; Zr 2.76 7.61 17.62; Hf 0.14 5.00 17.62; O 4.51 12.08 18.86; O 1.85 0.47 18.87; O 4.30 1.70 18.96; O 1.67 10.88 18.97; O 1.42 5.60 19.29; O 1.58 2.87 19.30; O 4.19 4.28 19.32; O 1.57 8.31 19.33; O 4.07 6.99 19.33; O 4.22 9.72 19.35; O 4.87 14.54 19.53; O 2.30 13.11 19.57; Ta 0.65 1.28 20.42; Ta 3.31 11.32 20.45; Ta 0.41 12.86 20.56; Ta 3.03 14.82 20.57; Ta 3.31 2.70 20.60; Ta 0.69 9.89 20.60; Ta 0.65 4.14 20.66; Ta 0.62 7.01 20.66; Ta 3.25 5.58 20.69; Ta 3.29 8.44 20.70"}}, "notes_on_the_results": {"doubts": ["With the film polarised upwards, the bottom electrode's plane 1, counted from the film, slid over the next by 1.7 Å, out of its crystal's stacking.", "In the capacitor that it's compared with, the bottom electrode's plane 1, counted from the film, slid over the next by 1.7 Å, out of its crystal's stacking."]}, "run_times": ["r²SCAN+rVV10 relaxation of the film's bulk crystal in VASP (12 atoms): 974 s on 32 vCPUs (AMD EPYC).", "r²SCAN+rVV10, PBEsol, LDA, RPBE, TASK band edges of the film's bulk crystal in VASP (12 atoms): 110 s on 32 vCPUs (AMD EPYC).", "HSE06 band edges of the film's bulk crystal in VASP (12 atoms): 2,856 s on 32 vCPUs (AMD EPYC).", "r²SCAN+rVV10 Berry phases and PBEsol optical permittivity of the film's bulk crystal in VASP (12 atoms): 1,084 s on 32 vCPUs (AMD EPYC).", "r²SCAN+rVV10 relaxation of an electrode's bulk crystal in VASP (8 atoms): 528 s on 16 vCPUs (AMD EPYC).", "r²SCAN+rVV10 relaxation and single points of a molecule in VASP (2 atoms): 313 s on 16 vCPUs (AMD EPYC).", "search for an interface's structure with the learned potential PET-MAD, 4 runs (142 to 148 atoms): 635 to 1,056 s each on 32 vCPUs (AMD EPYC, Intel Xeon).", "first relaxation of a capacitor with the learned potential PET-MAD, 17 runs (178 to 220 atoms): 19 to 48 s each on 8 vCPUs (AMD EPYC, Intel Xeon).", "r²SCAN+rVV10 relaxation of a capacitor in VASP, with steps from PET-MAD, 20 runs (178 to 220 atoms): 2,386 to 7,151 s each on 32 vCPUs (AMD EPYC, Intel Xeon).", "r²SCAN+rVV10 single point of a capacitor in VASP, with Bader charges by critic2, 3 runs (214 to 220 atoms): 1,119 to 5,161 s each on 32 vCPUs (AMD EPYC, Intel Xeon).", "PBEsol, LDA, RPBE single points of a capacitor in VASP, 3 runs (214 to 220 atoms): 1,859 to 2,539 s each on 32 vCPUs (AMD EPYC, Intel Xeon).", "PBEsol single point of a capacitor in VASP, 3 runs (214 to 220 atoms): 1,906 to 2,198 s each on 32 vCPUs (AMD EPYC, Intel Xeon).", "r²SCAN+rVV10 single point of a capacitor with spin in VASP, 3 runs (214 to 220 atoms): 3,561 to 5,731 s each on 32 vCPUs (AMD EPYC).", "TASK single point of a capacitor in VASP, 3 runs (214 to 220 atoms): 1,109 to 1,840 s each on 32 vCPUs (AMD EPYC, Intel Xeon).", "r²SCAN+rVV10 band edges and Berry phase of a crystal that repeats the film's middle in VASP, 3 runs (12 atoms): 71 to 333 s each on 32 vCPUs (AMD EPYC, Intel Xeon)."]}